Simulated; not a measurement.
{"formula": "C20H14N4O4", "space_group": "P-1", "property": "spin–orbit splittings at the band edges", "method": {"name": "r²SCAN with spin–orbit coupling", "program": "dft", "known_error": "In our tests on 11 semiconductors with no atom heavier than tellurium, r²SCAN's split-off energies were typically 5% under the measured ones (in Carrier and Wei, arXiv:cond-mat/0403409), while its gaps are usually too narrow, and its spin splittings have had only one test against measurement (Sakano et al., arXiv:1205.3005)."}, "notes": ["The bands, and so the gap, were made self-consistent with spin–orbit coupling, with no atom moved.", "The crystal has an inversion, which with time reversal keeps every level twofold, so no band's spins are split.", "Coordinates of k are in the reciprocal axes of the conventional cell."], "caution": "The crystal's structure or ground state is in some doubt; see the notes after the results.", "values": {"r²SCAN_gap_without_the_coupling_eV": 1.54, "r²SCAN_gap_with_the_coupling_eV": 1.54, "valence_top_at": "near k = (0.21, −0.08, 0.35)", "conduction_bottom_at": "zone-boundary point k = (0.5, 0.5, 0.5)", "valence_spin_splitting_meV": 0, "valence_spin_splitting_coefficient_α_eV_Å": 0, "conduction_spin_splitting_meV": 0, "conduction_spin_splitting_coefficient_α_eV_Å": 0}, "structure": {"cell": {"a": 6.827, "b": 7.191, "c": 8.811, "alpha": 73.18, "beta": 83.56, "gamma": 90.08}, "sites": [["C", "2i", 0.0297, 0.4008, 0.3842], ["C", "2i", 0.1434, 0.4983, 0.6009], ["C", "2i", 0.1404, 0.1475, 0.2898], ["C", "2i", 0.1739, 0.4014, 0.486], ["C", "2i", 0.1896, 0.1622, 0.0021], ["C", "2i", 0.1919, 0.0576, 0.1632], ["C", "2i", 0.2454, 0.0742, 0.8849], ["C", "2i", 0.2485, 0.864, 0.2045], ["C", "2i", 0.302, 0.8818, 0.9295], ["C", "2i", 0.3024, 0.7735, 0.088], ["H", "2i", 0.1466, 0.3124, 0.9714], ["H", "2i", 0.1767, 0.0667, 0.409], ["H", "2i", 0.2551, 0.5026, 0.6783], ["H", "2i", 0.2475, 0.1512, 0.7598], ["H", "2i", 0.2512, 0.7852, 0.3294], ["H", "2i", 0.3118, 0.3301, 0.4704], ["H", "2i", 0.3477, 0.6245, 0.1172], ["O", "2i", 0.3805, 0.894, 0.6645], ["O", "2i", 0.4198, 0.6238, 0.8451], ["N", "2i", 0.0571, 0.3114, 0.2633], ["N", "2i", 0.3707, 0.7938, 0.8044]], "relaxed_in": "r²SCAN+rVV10", "starting_structure": "a measured one from the Crystallography Open Database"}, "ground_state": {"method": "r²SCAN+rVV10", "program": "dft", "energy_above_hull_meV_per_atom": 394, "magnetic_order": "none"}, "notes_on_the_results": {"notes": ["Without the coupling, neither edge is a threefold level that lies clear of the other bands, so no split-off energy is given.", "The remaining notes are on the crystal's structure and ground state.", "In our tests on crystals of molecules, so narrow a gap in r²SCAN+rVV10 was typically 25 to 40% narrower than HSE06's, which may itself be too narrow."]}, "run_times": {"this_property": ["r²SCAN single point, 2 runs (42 atoms): 7 s (24 k-points) and 16 s (120 k-points) on 16 vCPUs (AMD EPYC).", "r²SCAN single point with band energies, 3 runs (42 atoms, 24 k-points): from 11 s (bands at 60 k-points) to 15 s (bands at 105 k-points) on 16 vCPUs (AMD EPYC), summing to 38 s.", "r²SCAN+SOC single point with band energies (42 atoms, 24 k-points, with a search for the band edges over many further k-points): 16 s on 16 vCPUs (AMD EPYC).", "Together these used 21 vCPU-minutes."]}}